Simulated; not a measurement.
{"series": "GaN with n Be on cation sites and n Si on cation sites, in a cell of 48 formula units, stress-free", "what_changes": "the number n", "about": "These values are gathered from the members' own records, and the series may have further members that aren't given here. A pair of members is compared in the methods that have both. The methods disagree on it if two put it in opposite orders, each by more than any stated margin, and it's otherwise too close to tell if one is within that margin. Signs are counted likewise. A percentage is null where the mean size is within the margin. Agreement between methods doesn't show that they're right.", "quantities": [{"quantity": "the rock salt phase's energy over the wurtzite phase's, in meV per formula unit", "methods_and_checks": ["DFT, from structures that the learned potential PET-MAD proposed. Each semilocal functional has its own relaxations, and any other method is a single point on those of r²SCAN+rVV10. Rock salt's cations are always quasi-random. The nearest checks against measurements follow, for r²SCAN+rVV10. The dopant's share past which rock salt is lower than wurtzite, against where it first appears in films: 33% off on 4 values (mark 25%). This missed our marks. It's 49% against 35 to 40% in AlScN, 37% against 58% in ZnMgO, and 19% against 30% in AlCrN."], "members": [{"member": "n = 0 (Ga48N48)", "r²SCAN+rVV10": 891.3, "r²SCAN": 947.1, "PBEsol": 860.5, "LDA": 880.6, "HSE06": 955.1, "RPA@r²SCAN": 882.7}, {"member": "n = 2 (Ga44Be2Si2N48)", "r²SCAN+rVV10": 900.3, "r²SCAN": 951.0, "PBEsol": 857.0, "LDA": 876.6, "HSE06": 953.6}, {"member": "n = 4 (Ga40Be4Si4N48)", "r²SCAN+rVV10": 878.6, "r²SCAN": 924.6, "PBEsol": 826.7, "LDA": 844.8, "HSE06": 920.8}, {"member": "n = 6 (Ga36Be6Si6N48)", "r²SCAN+rVV10": 879.4, "r²SCAN": 921.0, "PBEsol": 817.2, "LDA": 834.6, "HSE06": 912.1}, {"member": "n = 8 (Ga32Be8Si8N48)", "r²SCAN+rVV10": 880.6, "r²SCAN": 918.1, "PBEsol": 811.2, "LDA": 827.3, "HSE06": 905.5}, {"member": "n = 12 (Ga24Be12Si12N48)", "note": "Its own record lists a doubt. In r²SCAN, the rock salt phase distorted past our own limit of 0.40 Å rms.", "r²SCAN+rVV10": 863.1, "PBEsol": 777.7, "LDA": 792.2, "HSE06": 870.1}], "agreement": {"margin": 2.0, "all methods": {"on_each_member's_sign": {"agree": 6, "disagree": 0}, "on_each_pair's_order": {"agree": 11, "disagree": 1, "too_close_to_tell": 3}}, "PBEsol against r²SCAN+rVV10": {"on_each_member's_sign": {"agree": 6, "disagree": 0}, "on_each_pair's_order": {"agree": 11, "disagree": 1, "too_close_to_tell": 3}, "mean_difference": -57.2, "mean_absolute_difference_as_percent_of_the_mean_size": 6.5, "mean_absolute_difference_in_changes_between_members_as_percent_of_their_mean_size": 160.5}, "LDA against r²SCAN+rVV10": {"on_each_member's_sign": {"agree": 6, "disagree": 0}, "on_each_pair's_order": {"agree": 11, "disagree": 1, "too_close_to_tell": 3}, "mean_difference": -39.5, "mean_absolute_difference_as_percent_of_the_mean_size": 4.5, "mean_absolute_difference_in_changes_between_members_as_percent_of_their_mean_size": 177.9}, "HSE06 against r²SCAN+rVV10": {"on_each_member's_sign": {"agree": 6, "disagree": 0}, "on_each_pair's_order": {"agree": 11, "disagree": 0, "too_close_to_tell": 4}, "mean_difference": 37.3, "mean_absolute_difference_as_percent_of_the_mean_size": 4.2, "mean_absolute_difference_in_changes_between_members_as_percent_of_their_mean_size": 168.1}, "r²SCAN against r²SCAN+rVV10": {"on_each_member's_sign": {"agree": 5, "disagree": 0}, "on_each_pair's_order": {"agree": 7, "disagree": 0, "too_close_to_tell": 3}, "mean_difference": 46.3, "mean_absolute_difference_as_percent_of_the_mean_size": 5.2, "mean_absolute_difference_in_changes_between_members_as_percent_of_their_mean_size": 82.6}}}, {"quantity": "the wurtzite phase's gap, in eV", "methods_and_checks": ["DFT, from structures that the learned potential PET-MAD proposed. Each semilocal functional has its own relaxations, and any other method is a single point on those of r²SCAN+rVV10. The gap counts a defect's level. The nearest checks against measurements follow. The HSE06 gap, against AlScN, AlBN, AlYN and ZnMgO films: 12% off on 13 values (mark 10%); the changes are 39% off; 7 of 8 go the right way. This missed our marks."], "members": [{"member": "n = 0 (Ga48N48)", "r²SCAN+rVV10": 2.37, "r²SCAN": 2.36, "PBEsol": 1.89, "LDA": 2.13, "HSE06": 3.26, "G₀W₀@r²SCAN": 3.6}, {"member": "n = 2 (Ga44Be2Si2N48)", "r²SCAN+rVV10": 2.46, "r²SCAN": 2.46, "PBEsol": 1.98, "LDA": 2.21, "HSE06": 3.36}, {"member": "n = 4 (Ga40Be4Si4N48)", "r²SCAN+rVV10": 2.44, "r²SCAN": 2.44, "PBEsol": 1.95, "LDA": 2.17, "HSE06": 3.33}, {"member": "n = 6 (Ga36Be6Si6N48)", "r²SCAN+rVV10": 2.42, "r²SCAN": 2.42, "PBEsol": 1.93, "LDA": 2.14, "HSE06": 3.3}, {"member": "n = 8 (Ga32Be8Si8N48)", "r²SCAN+rVV10": 2.69, "r²SCAN": 2.69, "PBEsol": 2.17, "LDA": 2.39, "HSE06": 3.58}, {"member": "n = 12 (Ga24Be12Si12N48)", "r²SCAN+rVV10": 3.18, "r²SCAN": 3.18, "PBEsol": 2.63, "LDA": 2.85, "HSE06": 4.08}], "agreement": {"margin": 0.03, "all methods": {"on_each_member's_sign": {"agree": 6, "disagree": 0}, "on_each_pair's_order": {"agree": 12, "disagree": 0, "too_close_to_tell": 3}}, "r²SCAN against r²SCAN+rVV10": {"on_each_member's_sign": {"agree": 6, "disagree": 0}, "on_each_pair's_order": {"agree": 13, "disagree": 0, "too_close_to_tell": 2}, "mean_difference": -0.00167, "mean_absolute_difference_as_percent_of_the_mean_size": 0.1, "mean_absolute_difference_in_changes_between_members_as_percent_of_their_mean_size": 1.0}, "PBEsol against r²SCAN+rVV10": {"on_each_member's_sign": {"agree": 6, "disagree": 0}, "on_each_pair's_order": {"agree": 13, "disagree": 0, "too_close_to_tell": 2}, "mean_difference": -0.502, "mean_absolute_difference_as_percent_of_the_mean_size": 19.3, "mean_absolute_difference_in_changes_between_members_as_percent_of_their_mean_size": 9.6}, "LDA against r²SCAN+rVV10": {"on_each_member's_sign": {"agree": 6, "disagree": 0}, "on_each_pair's_order": {"agree": 12, "disagree": 0, "too_close_to_tell": 3}, "mean_difference": -0.278, "mean_absolute_difference_as_percent_of_the_mean_size": 10.7, "mean_absolute_difference_in_changes_between_members_as_percent_of_their_mean_size": 12.5}, "HSE06 against r²SCAN+rVV10": {"on_each_member's_sign": {"agree": 6, "disagree": 0}, "on_each_pair's_order": {"agree": 13, "disagree": 0, "too_close_to_tell": 2}, "mean_difference": 0.892, "mean_absolute_difference_as_percent_of_the_mean_size": 34.4, "mean_absolute_difference_in_changes_between_members_as_percent_of_their_mean_size": 2.7}}}, {"quantity": "the barrier to uniform reversal by the layered hexagonal structure, in meV per formula unit", "methods_and_checks": ["DFT, from structures that the learned potential PET-MAD proposed. Each semilocal functional has its own relaxations, and any other method is a single point on those of r²SCAN+rVV10. A barrier is its top over the starting state, so it leaves out the larger climb from any lower structure on the way. Barriers have no measured values. The nearest checks against measurements follow, for r²SCAN+rVV10. The steepest slope of a uniform reversal's energy against its polarisation, in stress-free cells, against alloy films' coercive fields: 4.0 times as large on 9 values (mark 50%). This missed our marks. In clamped AlScN it's 6 times. Films switch by nuclei and moving walls. That slope's relative changes, against those of coercive fields: the changes are 39% off; 12 of 14 go the right way. This met our marks."], "members": [{"member": "n = 0 (Ga48N48)", "r²SCAN+rVV10": 490.2, "r²SCAN": 495.4, "PBEsol": 468.1, "LDA": 487.0, "HSE06": 489.7, "RPA@r²SCAN": 488.3}, {"member": "n = 2 (Ga44Be2Si2N48)", "r²SCAN+rVV10": 484.6, "r²SCAN": 488.8, "PBEsol": 459.7, "LDA": 477.8, "HSE06": 483.3}, {"member": "n = 4 (Ga40Be4Si4N48)", "r²SCAN+rVV10": 459.2, "r²SCAN": 463.3, "PBEsol": 433.5, "LDA": 449.8, "HSE06": 457.7}, {"member": "n = 6 (Ga36Be6Si6N48)", "r²SCAN+rVV10": 468.8, "r²SCAN": 471.5, "PBEsol": 440.7, "LDA": 457.1, "HSE06": 465.8}, {"member": "n = 8 (Ga32Be8Si8N48)", "r²SCAN+rVV10": 489.7, "r²SCAN": 491.2, "PBEsol": 459.9, "LDA": 476.4, "HSE06": 485.7}, {"member": "n = 12 (Ga24Be12Si12N48)", "r²SCAN+rVV10": 487.5, "r²SCAN": 486.5, "PBEsol": 456.9, "LDA": 471.6, "HSE06": 484.0}], "agreement": {"margin": 2.0, "all methods": {"on_each_member's_sign": {"agree": 6, "disagree": 0}, "on_each_pair's_order": {"agree": 11, "disagree": 1, "too_close_to_tell": 3}}, "r²SCAN against r²SCAN+rVV10": {"on_each_member's_sign": {"agree": 6, "disagree": 0}, "on_each_pair's_order": {"agree": 13, "disagree": 1, "too_close_to_tell": 1}, "mean_difference": 2.78, "mean_absolute_difference_as_percent_of_the_mean_size": 0.6, "mean_absolute_difference_in_changes_between_members_as_percent_of_their_mean_size": 18.4}, "PBEsol against r²SCAN+rVV10": {"on_each_member's_sign": {"agree": 6, "disagree": 0}, "on_each_pair's_order": {"agree": 12, "disagree": 1, "too_close_to_tell": 2}, "mean_difference": -26.9, "mean_absolute_difference_as_percent_of_the_mean_size": 5.6, "mean_absolute_difference_in_changes_between_members_as_percent_of_their_mean_size": 27.0}, "LDA against r²SCAN+rVV10": {"on_each_member's_sign": {"agree": 6, "disagree": 0}, "on_each_pair's_order": {"agree": 12, "disagree": 1, "too_close_to_tell": 2}, "mean_difference": -10.0, "mean_absolute_difference_as_percent_of_the_mean_size": 2.1, "mean_absolute_difference_in_changes_between_members_as_percent_of_their_mean_size": 38.7}, "HSE06 against r²SCAN+rVV10": {"on_each_member's_sign": {"agree": 6, "disagree": 0}, "on_each_pair's_order": {"agree": 12, "disagree": 0, "too_close_to_tell": 3}, "mean_difference": -2.3, "mean_absolute_difference_as_percent_of_the_mean_size": 0.5, "mean_absolute_difference_in_changes_between_members_as_percent_of_their_mean_size": 11.6}}}, {"quantity": "the barrier on the lowest free path found, in meV per formula unit", "methods_and_checks": ["DFT, from structures that the learned potential PET-MAD proposed. Each semilocal functional has its own relaxations, and any other method is a single point on those of r²SCAN+rVV10. A barrier is its top over the starting state, so it leaves out the larger climb from any lower structure on the way. On a free path the rows of atoms needn't reverse in step, so its barrier depends on the cell's size. The main method is r²SCAN+rVV10. The other methods have only the saddle that is highest in the main one. Barriers have no measured values. The nearest checks against measurements follow, for r²SCAN+rVV10. The steepest slope of a uniform reversal's energy against its polarisation, in stress-free cells, against alloy films' coercive fields: 4.0 times as large on 9 values (mark 50%). This missed our marks. In clamped AlScN it's 6 times. Films switch by nuclei and moving walls. That slope's relative changes, against those of coercive fields: the changes are 39% off; 12 of 14 go the right way. This met our marks."], "members": [{"member": "n = 0 (Ga48N48)", "r²SCAN+rVV10": 126.2, "r²SCAN": 120.0, "PBEsol": 118.5, "LDA": 126.6, "HSE06": 116.4}, {"member": "n = 2 (Ga44Be2Si2N48)", "r²SCAN+rVV10": 117.8, "r²SCAN": 111.7, "PBEsol": 111.0, "LDA": 118.7, "HSE06": 108.2}, {"member": "n = 4 (Ga40Be4Si4N48)", "r²SCAN+rVV10": 104.9, "r²SCAN": 99.1, "PBEsol": 99.7, "LDA": 106.8, "HSE06": 95.9}, {"member": "n = 6 (Ga36Be6Si6N48)", "r²SCAN+rVV10": 97.7, "r²SCAN": 91.4, "PBEsol": 93.4, "LDA": 100.2, "HSE06": 88.0}, {"member": "n = 8 (Ga32Be8Si8N48)", "r²SCAN+rVV10": 104.0, "r²SCAN": 98.7, "PBEsol": 98.9, "LDA": 105.2, "HSE06": 96.3}, {"member": "n = 12 (Ga24Be12Si12N48)", "r²SCAN+rVV10": 96.1, "r²SCAN": 90.6, "PBEsol": 92.3, "LDA": 98.4, "HSE06": 88.8}], "agreement": {"margin": 2.0, "all methods": {"on_each_member's_sign": {"agree": 6, "disagree": 0}, "on_each_pair's_order": {"agree": 13, "disagree": 0, "too_close_to_tell": 2}}, "r²SCAN against r²SCAN+rVV10": {"on_each_member's_sign": {"agree": 6, "disagree": 0}, "on_each_pair's_order": {"agree": 13, "disagree": 0, "too_close_to_tell": 2}, "mean_difference": -5.87, "mean_absolute_difference_as_percent_of_the_mean_size": 5.4, "mean_absolute_difference_in_changes_between_members_as_percent_of_their_mean_size": 3.5}, "PBEsol against r²SCAN+rVV10": {"on_each_member's_sign": {"agree": 6, "disagree": 0}, "on_each_pair's_order": {"agree": 13, "disagree": 0, "too_close_to_tell": 2}, "mean_difference": -5.48, "mean_absolute_difference_as_percent_of_the_mean_size": 5.1, "mean_absolute_difference_in_changes_between_members_as_percent_of_their_mean_size": 12.8}, "LDA against r²SCAN+rVV10": {"on_each_member's_sign": {"agree": 6, "disagree": 0}, "on_each_pair's_order": {"agree": 13, "disagree": 0, "too_close_to_tell": 2}, "mean_difference": 1.53, "mean_absolute_difference_as_percent_of_the_mean_size": 1.4, "mean_absolute_difference_in_changes_between_members_as_percent_of_their_mean_size": 7.3}, "HSE06 against r²SCAN+rVV10": {"on_each_member's_sign": {"agree": 6, "disagree": 0}, "on_each_pair's_order": {"agree": 13, "disagree": 0, "too_close_to_tell": 2}, "mean_difference": -8.85, "mean_absolute_difference_as_percent_of_the_mean_size": 8.2, "mean_absolute_difference_in_changes_between_members_as_percent_of_their_mean_size": 9.0}}}, {"quantity": "the polarisation that reverses by the layered hexagonal structure, in μC/cm²", "methods_and_checks": ["DFT, from structures that the learned potential PET-MAD proposed. Each semilocal functional has its own relaxations, and any other method is a single point on those of r²SCAN+rVV10. The nearest checks against measurements follow, for r²SCAN+rVV10. The polarisation, against the remanent one of AlScN, AlBN, AlYN, AlGdN, GaScN and ZnMgO films: 7% off on 15 values (mark 10%); the changes are 37% off; 6 of 6 go the right way. This met our marks."], "members": [{"member": "n = 0 (Ga48N48)", "r²SCAN+rVV10": 134.2, "r²SCAN": 133.5, "PBEsol": 133.7, "LDA": 136.6}, {"member": "n = 2 (Ga44Be2Si2N48)", "r²SCAN+rVV10": 136.1, "r²SCAN": 135.4, "PBEsol": 135.7, "LDA": 138.5}, {"member": "n = 4 (Ga40Be4Si4N48)", "r²SCAN+rVV10": 137.8, "r²SCAN": 137.1, "PBEsol": 137.5, "LDA": 140.3}, {"member": "n = 6 (Ga36Be6Si6N48)", "r²SCAN+rVV10": 140.0, "r²SCAN": 139.3, "PBEsol": 139.7, "LDA": 142.5}, {"member": "n = 8 (Ga32Be8Si8N48)", "r²SCAN+rVV10": 142.4, "r²SCAN": 141.7, "PBEsol": 142.1, "LDA": 144.9}, {"member": "n = 12 (Ga24Be12Si12N48)", "r²SCAN+rVV10": 147.1, "r²SCAN": 146.5, "PBEsol": 146.8, "LDA": 149.5}], "agreement": {"margin": 0.3, "all methods": {"on_each_member's_sign": {"agree": 6, "disagree": 0}, "on_each_pair's_order": {"agree": 15, "disagree": 0}}, "r²SCAN against r²SCAN+rVV10": {"on_each_member's_sign": {"agree": 6, "disagree": 0}, "on_each_pair's_order": {"agree": 15, "disagree": 0}, "mean_difference": -0.683, "mean_absolute_difference_as_percent_of_the_mean_size": 0.5, "mean_absolute_difference_in_changes_between_members_as_percent_of_their_mean_size": 0.6}, "PBEsol against r²SCAN+rVV10": {"on_each_member's_sign": {"agree": 6, "disagree": 0}, "on_each_pair's_order": {"agree": 15, "disagree": 0}, "mean_difference": -0.35, "mean_absolute_difference_as_percent_of_the_mean_size": 0.3, "mean_absolute_difference_in_changes_between_members_as_percent_of_their_mean_size": 1.5}, "LDA against r²SCAN+rVV10": {"on_each_member's_sign": {"agree": 6, "disagree": 0}, "on_each_pair's_order": {"agree": 15, "disagree": 0}, "mean_difference": 2.45, "mean_absolute_difference_as_percent_of_the_mean_size": 1.8, "mean_absolute_difference_in_changes_between_members_as_percent_of_their_mean_size": 1.1}}}]}